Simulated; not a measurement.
{"formula": "YPt2CuSi2", "space_group": "P-3m1", "property": "Bader charges", "method": {"name": "r²SCAN, with Bader's analysis of the density", "program": "our DFT code", "known_error": "In our tests on over 100 crystals, our DFT code's and VASP's mean charges of an element differed by 0.01 e in the median, and by about 0.3 e at most, in perchlorates, where our DFT code's match a calculation with all the electrons."}, "notes": ["A Bader charge is not an oxidation state: in a salt it's usually smaller, and in an alloy it also counts how the atoms share the space.", "Our own script averages the atoms' charges, and gives any maximum of the density on a bond between two like atoms of a non-metal or metalloid to those atoms.", "Electrons between the atoms, as in an electride, count as an atom's unless the density has a maximum there.", "The values leave out spin–orbit coupling."], "values": {"mean_charges_e": {"Y": 1.85, "Pt": -1.88, "Cu": 0.29, "Si": 0.81}, "mean_basin_volumes_Å3": {"Y": 14.9, "Pt": 24.1, "Cu": 11.0, "Si": 12.7}}, "structure": {"cell": {"a": 4.152, "c": 6.656}, "sites": [["Y", "1a", 0, 0, 0], ["Pt", "2d", "1/3", "2/3", 0.3041], ["Cu", "1b", 0, 0, 0.5], ["Si", "2d", "1/3", "2/3", 0.6931]], "relaxed_in": "r²SCAN", "starting_structure": "a calculated one from the Alexandria database"}, "ground_state": {"method": "r²SCAN", "program": "our DFT code", "energy_above_hull_meV_per_atom": 81, "magnetic_order": "none"}, "run_times": {"this_property": ["Our DFT code, r²SCAN single point with Bader charges (6 atoms, 1,125 k-points): 31 s on 4 vCPUs (Intel Xeon)."]}}